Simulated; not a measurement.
{"formula": "Cu3CrS4", "space_group": "P-43m", "property": "lattice thermal conductivity", "of": {"temperature_K": 600}, "method": {"name": "the phonons' Boltzmann equation with three-phonon, four-phonon and isotope scattering but none by electrons or spins, and wave-like tunnelling between branches, on forces from r²SCAN", "program": "The DFT code, phono3py 4.13 and FourPhonon 1.3, with our own scripts for the force constants", "known_error": "In our test on six metals, against the lattice's part in published calculations that have the electrons' scattering, three came within 15% and three were about 2 to 4 times too high, and four carbides and nitrides that we checked for their high values were 4 to 9 times too high."}, "notes": ["The crystal is taken as perfectly ordered, and any mixing of its elements on one kind of site, as in a solid solution, would usually lower the conductivity, and greatly if their masses differ widely.", "The conductivity is a mean over directions, for the perfect lattice as it is at 0 K, whether or not that survives to this temperature.", "The force constants were fitted to the forces in 78 randomly displaced supercells, without the long-range forces of Born charges, which need a gap.", "The forces are those of the ferromagnetic state that was calculated, at 0 K. Heat that the spins carry is left out, and so is their scattering of phonons. That scattering would lower the lattice's part, above all where the spins are disordered.", "In r²SCAN the crystal has no gap, or one of under 0.1 eV. Heat that electrons carry, which is most of a good metal's, is left out, and so is their scattering of phonons. In our test, InAs, InSb and black phosphorus, whose calculated gaps are under 0.1 eV, came within 13% of their measured conductivities. Cu, TiC and θ-TaN came within 15% of the lattice's part in published calculations that have that scattering, but W was 4 times as high. Al was about 2 to 3.5 times as high as published even without it. TiN, HfN, TaC and NbC, which were checked for their high values, were 4 to 9 times as high as published lattice parts.", "The strongest bonds set the cubic forces' share, which says little of a loosely held atom.", "The carriers' medians are weighted by the heat that each mode carries, and that of the free path needn't be the product of the other two. These medians follow whichever modes still carry the heat, so more scattering can raise them.", "Branches are counted from the lowest at each wavevector.", "The phonons' mesh has 1,331 wavevectors, and a listed mode's share of the heat is that of all its equivalent wavevectors together. The modes nearest Γ also stand for the longer waves that the mesh misses, so their shares, and those of the lowest frequencies, depend on the mesh. The four-phonon rates are sampled at random, so the lifetime and share of a mode that is scattered mostly that way can be far off.", "Tunnelling between branches is in the conductivity, and is left out of the shares of the heat and of the medians.", "The heat capacity and the diffusivity too are the vibrations' alone.", "The supercells' electrons are smeared by 0.2 eV, which weakens any anomaly that comes from the Fermi surface.", "Wavevectors q are in the reciprocal axes of the conventional cell.", "The remaining notes are on the crystal's structure and ground state.", "Without a U, r²SCAN can turn an insulating sulfide or selenide with moments into a metal, as r²SCAN did GaV₄S₈ in our tests, though most such metals had no gap in HSE06 either.", "r²SCAN can give a metal moments that are too large, or that the real one lacks, and can choose the wrong order."], "caution": "Some of these results are doubtful; see the notes after them.", "values": {"conductivity_W_per_m_K": 3.7, "isotopically_pure_conductivity_W_per_m_K": 3.7, "conductivity_in_100_nm_grains_W_per_m_K": 2.0, "frequency_below_which_heat_is_carried_in_100_nm_grains_cm-1": {"50%": 50, "90%": 80}, "percent_of_heat_by_the_lowest_three_branches_in_100_nm_grains": 90, "lattice_thermal_diffusivity_mm2_per_s": 1.8, "isochoric_heat_capacity_MJ_per_m3_K": 2.06, "heat_carriers": {"median_free_path_nm": 47, "median_speed_km_per_s": 2.1, "median_lifetime_ps": 21, "percent_of_heat_capacity_that_carries_half_the_heat": 0.37}, "frequency_below_which_heat_is_carried_cm-1": {"50%": 33, "90%": 65}, "percent_of_heat_by_frequency_cm-1": {"0 to 20": 29, "20 to 30": 15, "30 to 40": 15, "40 to 50": 13, "50 to 60": 14, "60 to 70": 6, "70 to 80": 4, "80 to 90": 1, "over 90": 4}, "percent_of_heat_by_branch": {"1": 36, "2": 35, "3": 24, "4": 2, "5": 1, "6": 1, "7 to 24": 2}, "modes_that_carry_the_most_heat": [{"branch": 2, "at": "q = (1/11, 0, 0)", "equivalent_wavevectors": 6, "frequency_cm-1": 12, "speed_km_per_s": 2.1, "lifetime_ps": 380, "percent_of_heat": 10.5}, {"branch": 1, "at": "q = (1/11, 0, 0)", "equivalent_wavevectors": 6, "frequency_cm-1": 12, "speed_km_per_s": 2.1, "lifetime_ps": 380, "percent_of_heat": 10.5}, {"branch": 1, "at": "q = (1/11, 1/11, 0)", "equivalent_wavevectors": 12, "frequency_cm-1": 17, "speed_km_per_s": 2.2, "lifetime_ps": 150, "percent_of_heat": 7.5}, {"branch": 3, "at": "q = (1/11, 0, 0)", "equivalent_wavevectors": 6, "frequency_cm-1": 26, "speed_km_per_s": 4.5, "lifetime_ps": 44, "percent_of_heat": 5.4}, {"branch": 2, "at": "q = (1/11, 1/11, 0)", "equivalent_wavevectors": 12, "frequency_cm-1": 22, "speed_km_per_s": 2.6, "lifetime_ps": 56, "percent_of_heat": 4.2}, {"branch": 3, "at": "q = (1/11, 1/11, 0)", "equivalent_wavevectors": 12, "frequency_cm-1": 33, "speed_km_per_s": 4.0, "lifetime_ps": 22, "percent_of_heat": 3.7}, {"branch": 3, "at": "q = (2/11, 1/11, 0)", "equivalent_wavevectors": 24, "frequency_cm-1": 53, "speed_km_per_s": 3.7, "lifetime_ps": 13, "percent_of_heat": 2.9}, {"branch": 3, "at": "q = (2/11, 1/11, 1/11)", "equivalent_wavevectors": 24, "frequency_cm-1": 56, "speed_km_per_s": 3.5, "lifetime_ps": 13, "percent_of_heat": 2.6}], "heat_capacity_weighted_anharmonic_linewidth_percent_of_frequency": 4.2, "that_linewidth_without_four_phonon_scattering_percent": 2.3, "cubic_forces_at_classical_thermal_displacements_percent_of_harmonic": 29, "four_phonon_percent_of_heat_carrying_phonons_scattering": 28, "tunnelling_percent_of_conductivity": 3}, "structure": {"cell": {"a": 5.382}, "sites": [["Cu", "3c", 0, 0.5, 0.5], ["Cr", "1b", 0.5, 0.5, 0.5], ["S", "4e", 0.2655, 0.2655, 0.2655]], "relaxed_in": "r²SCAN", "starting_structure": "a calculated one, made by putting other elements into a structure from the Materials Project or the Crystallography Open Database and relaxing it with the learned potential PET-OMat"}, "ground_state": {"method": "r²SCAN", "program": "dft", "energy_above_hull_meV_per_atom": 46, "magnetic_order": "ferromagnetic"}, "notes_on_the_results": {"notes": ["Its phonons live so long that scattering by electrons, which is left out, may well dominate. So the conductivity may be several times too high, and fall too fast with temperature.", "The conductivity would be 43% higher without four-phonon scattering, and 1% lower in the relaxation-time approximation.", "Our own correction for the longest sound waves, which phono3py's mesh samples poorly, gives 17% of the conductivity.", "The grains' walls are taken to scatter every phonon. The conductivity in grains includes 0.13 W/(m K) of tunnelling, which was calculated again with the walls' scattering added to the modes' widths.", "Tunnelling isn't calculated again for the mean values without four-phonon scattering and with one isotope of each element, but is held at 0.13 W/(m K).", "By the fitted force constants, the lowest optical mode at Γ is 85 cm⁻¹, with 85% of its kinetic energy on Cu and 15% on S; and the lowest mode of the waves that double the cell, at M, is 45 cm⁻¹, with 75% of its kinetic energy on Cu and 25% on S. A mode can be low because its atoms are heavy, so these shares needn't show which atom is held most loosely.", "At 600 K its phonons are strongly damped. Heat then also shifts their frequencies, which is left out, and can change the value by a third or more.", "A separate calculation of its harmonic spectrum, by frozen waves, found no imaginary mode at its own wavevectors."]}, "run_times": {"this_property": ["Drawing of randomly displaced supercells: 1 s on 4 vCPUs (Intel Xeon).", "r²SCAN single point, 82 runs (spin-polarised): from 20 s (24 atoms, 48 k-points) to 1.9 min (40 atoms, 60 k-points) on 16 vCPUs, summing to 70 min.", "phono3py and FourPhonon, phonon Boltzmann transport with three-phonon scattering and randomly sampled four-phonon processes, after a fit of force constants to given forces (8 atoms, 1,331 three-phonon q-points): 62 s on 16 vCPUs (AMD EPYC).", "Together these used 19 vCPU-hours."]}}